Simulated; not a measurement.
{"formula": "Mn(VO)2(PO4)2", "space_group": "P2_1/c", "property": "electric field gradients and quadrupole couplings", "method": {"name": "r²SCAN+U (U = 1.7 eV on Mn and 1 eV on V)", "program": "dft", "known_error": "In our tests on 74 crystals, none a known magnet or with a U, 83 quadrupole couplings lay typically 10% from the measured ones, but small ones can be far off, and in four salts with nearly degenerate d orbitals Fe's Mössbauer splittings were mostly 1.6 to 3 times too large."}, "notes": ["The gradients are for atoms at rest. Vzz is the tensor's principal value of largest size. A coupling is the size of eQVzz/h, for the isotope's tabulated quadrupole moment Q (Stone, IAEA, INDC(NDS)-0833, 2021). A site's number counts its element's sites in the structure's order.", "The gradients are those of the magnetic state, whose order, uneven filling of the orbitals or slight distortion can give a site a gradient or an asymmetry that the structure's symmetry forbids. Where it makes a site's atoms differ, the largest is given. An NQR line leaves out the hyperfine field of that order, which would split it.", "The remaining notes are on the crystal's structure and ground state.", "In our tests on oxides, the gap in r²SCAN with a U missed measured ones by 0.5 eV on average, and was about as often too wide as too narrow.", "r²SCAN+U can choose the wrong magnetic order, or give one to a crystal that really has none."], "caution": "Some of these results are doubtful; see the notes after them.", "values": {"sites": {"Mn": {"Vzz_1e21_V_per_m2": -3.16, "asymmetry": 0.25, "isotope": "55Mn", "quadrupole_coupling_size_MHz": 25.2, "highest_NQR_line_MHz": 7.46}, "V": {"Vzz_1e21_V_per_m2": 6.93, "asymmetry": 0.26, "Vzz_axis": "towards a neighbouring O", "isotope": "51V", "quadrupole_coupling_size_MHz": 8.71, "highest_NQR_line_MHz": 1.85}, "P": {"Vzz_1e21_V_per_m2": -1.36, "asymmetry": 0.82}, "O1": {"Vzz_1e21_V_per_m2": 9.77, "asymmetry": 0.53, "isotope": "17O", "quadrupole_coupling_size_MHz": 6.05, "highest_NQR_line_MHz": 1.73}, "O2": {"Vzz_1e21_V_per_m2": 9.76, "asymmetry": 0.57, "isotope": "17O", "quadrupole_coupling_size_MHz": 6.04, "highest_NQR_line_MHz": 1.72}, "O3": {"Vzz_1e21_V_per_m2": -1.89, "asymmetry": 0.62, "isotope": "17O", "quadrupole_coupling_size_MHz": 1.17, "highest_NQR_line_MHz": 0.33}, "O4": {"Vzz_1e21_V_per_m2": 10.3, "asymmetry": 0.34, "isotope": "17O", "quadrupole_coupling_size_MHz": 6.38, "highest_NQR_line_MHz": 1.87}, "O5": {"Vzz_1e21_V_per_m2": 9.72, "asymmetry": 0.12, "isotope": "17O", "quadrupole_coupling_size_MHz": 6.02, "highest_NQR_line_MHz": 1.8}}}, "structure": {"cell": {"a": 6.334, "b": 7.453, "c": 7.42, "beta": 90.17}, "sites": [["Mn", "2a", 0, 0, 0], ["V", "4e", 0.2612, 0.2166, 0.3273], ["P", "4e", 0.2502, 0.6154, 0.1236], ["O", "4e", 0.0556, 0.7411, 0.1235], ["O", "4e", 0.2286, 0.0132, 0.7865], ["O", "4e", 0.2382, 0.1637, 0.1108], ["O", "4e", 0.2596, 0.5087, 0.9488], ["O", "4e", 0.4414, 0.7387, 0.1433]], "relaxed_in": "r²SCAN+U (U = 1.7 eV on Mn and 1 eV on V)", "starting_structure": "a guess, made by putting other elements into another crystal's structure, and relaxing or resizing it with learned potentials"}, "ground_state": {"method": "r²SCAN+U", "program": "dft", "energy_above_hull_meV_per_atom": 0, "magnetic_order": "antiferromagnetic"}, "notes_on_the_results": {"notes": ["By Löwdin's projections, V's d orbitals hold 3.15 electrons, and dxy + dx²−y² − (dxz + dyz)/2 − dz² is +0.38, with z along the axis of Vzz. These counts move charge from anions to cations, so they compare only between sites with like neighbours, and to about 0.03 electron. A positive imbalance makes Vzz more positive, but uneven p orbitals, which aren't counted, often outweigh it.", "Where the asymmetry is near 1, Vzz's sign and axis say little.", "The remaining notes are on the crystal's structure and ground state.", "The electrons with a U may settle in several states, and this is the lowest that a search found in this cell."]}, "run_times": {"this_property": ["r²SCAN+U single point with electric field gradients (60 atoms, 64 k-points, spin-polarised): 5.3 min on 16 vCPUs (AMD EPYC).", "r²SCAN+U single point (60 atoms, 64 k-points, spin-polarised): 5.3 min on 16 vCPUs (AMD EPYC).", "Together these used 2.8 vCPU-hours."]}}